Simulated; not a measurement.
{"formula": "TaNi2", "space_group": "I4/mmm", "property": "phonon-limited electrical resistivity", "method": {"name": "Harmonic phonons and their coupling to the electrons by linear response in PBEsol, with spin–orbit coupling, and then the Boltzmann equation, whose result our own script scales to the converged plasma energy", "program": "dft", "known_error": "In our tests on 16 heavy metals it gave 0.6 to 1.3 times the measured resistivities, and typically 0.85 times."}, "notes": ["The mesh of phonons stands for a supercell 12 Å wide. The electrons' smearing of 0.4 eV, with which the phonons were calculated, can hide a weak charge-density wave. For the sums over the Fermi surface, the phonons and their coupling were interpolated onto a much denser mesh.", "The resistivity that is given without an axis is the inverse of the conductivity's mean over directions, the mean free path is a mean too, and the plasma energy a root mean square.", "In our tests on 19 superconductors, which were without spin–orbit coupling, λ in PBEsol missed the value inferred from experiment by a factor of 1.4 on average.", "It's in PBEsol since we don't run r²SCAN's linear response with spin–orbit coupling."], "caution": "Some of these results are doubtful; see the notes after them.", "values": {"resistivity_300K_microohm_cm": 19, "resistivity_by_axis_300K_microohm_cm": {"a": 18, "c": 21}, "resistivity_rise_300K_percent_per_K": 0.36, "resistivity_77K_microohm_cm": 2.9, "resistivity_of_8nm_wire_along_best_of_three_axes_300K_microohm_cm": 30, "current_weighted_mean_free_path_300K_nm": 8.5, "drude_lifetime_300K_fs": 15, "electronic_thermal_conductivity_by_wiedemann_franz_300K_W_per_m_K": 40, "plasma_energy_eV": 4.2, "plasma_energy_by_axis_eV": {"a": 4.3, "c": 3.8}, "root_mean_square_fermi_speed_1e6_m_per_s": 0.44, "states_of_both_spins_at_fermi_level_per_eV_per_atom": 0.44, "electron_phonon_coupling_lambda": 0.31, "transport_electron_phonon_coupling": 0.29, "phonon_energy_below_which_half_of_the_transport_coupling_lies_meV": 18, "phonon_energy_below_which_half_of_the_resistivity_at_77K_lies_meV": 14}, "structure": {"cell": {"a": 3.145, "c": 7.827}, "sites": [["Ta", "2a", 0, 0, 0], ["Ni", "4e", 0, 0, 0.3336]], "relaxed_in": "r²SCAN", "starting_structure": "a measured one from the Crystallography Open Database"}, "ground_state": {"method": "r²SCAN", "program": "dft", "energy_above_hull_meV_per_atom": 4, "magnetic_order": "none"}, "notes_on_the_results": {"notes": ["The values aren't for the structure given, but for the one to which it relaxes again in PBEsol without spin–orbit coupling, where its volume is 1.0% smaller.", "In μΩ cm, the resistivity is 1207 times the transport coupling, λ_tr, over the square of the plasma energy in eV, times 0.96 for how fully 300 K excites the phonons, and times 0.95 for the rest: the current favours the states that scatter least, and the bands change within kT of the Fermi level. The rise with temperature and the value at 77 K are by Ziman's formula, which at 77 K lay 10 to 80% above the full Boltzmann equation in our tests.", "The wire is a square one along a, the best of three directions at right angles, whose walls scatter every electron diffusely. Wires in other directions may differ: in our two tests on cubic metals, they gave up to 7% more in NiAl, and about twice as much in ReO₃.", "The mean free path isn't scaled to the converged plasma energy, and its convergence with the mesh for the Fermi surface wasn't checked. With an eighth of the points on the mesh for the Fermi surface, the resistivity comes out within 1%, and the wire's differs by under 1%. The full mesh's density of states is within 3% of the converged one. The phonons' own mesh wasn't refined. At q = (0.5, 0, 0.5) in the reciprocal axes of the cell that is given, where a distortion would double the primitive cell, the phonons are merely interpolated, so an instability there could be missed."]}, "run_times": {"this_property": ["PBEsol single point (3 atoms, 200 k-points): 2 s on 4 vCPUs (AMD EPYC 9R45).", "PBEsol relaxation, 2 runs (3 atoms): 12 s (972 k-points, 7 steps) and 15 s (5,400 k-points, 6 steps) on 4 vCPUs (Intel Xeon).", "PBEsol+SOC DFPT electron–phonon coupling with its ground state, Boltzmann resistivity and Eliashberg equations (3 atoms, 864 k-points, 32-point q-mesh, 16,384-point fine k- and q-mesh): 66 min on 60 vCPUs (Intel Xeon).", "Together these used 66 vCPU-hours."]}}